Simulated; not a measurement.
{"formula": "Sc5ZrAu6", "space_group": "Immm", "property": "Bader charges", "method": {"name": "r²SCAN, with Bader's analysis of the density", "program": "our DFT code", "known_error": "In our tests on over 100 crystals, our DFT code's and VASP's mean charges of an element differed by 0.01 e in the median, and by about 0.3 e at most, in perchlorates, where our DFT code's match a calculation with all the electrons."}, "notes": ["Sites are numbered by element in the order of the structure's list, and are given only where an element's atoms differ by 0.05 e or more.", "A Bader charge is not an oxidation state: in a salt it's usually smaller, and in an alloy it also counts how the atoms share the space.", "Our own script averages the atoms' charges, and gives any maximum of the density on a bond between two like atoms of a non-metal or metalloid to those atoms.", "Electrons between the atoms, as in an electride, count as an atom's unless the density has a maximum there.", "The values leave out spin–orbit coupling.", "The remaining notes are on the crystal's structure and ground state.", "r²SCAN can give a metal moments that are too large, or that the real one lacks, and can choose the wrong order."], "caution": "The crystal's structure or ground state is in some doubt; see the notes after the results.", "structure": {"cell": {"a": 4.735, "b": 7.024, "c": 14.01}, "sites": [["Sc", "2a", 0, 0, 0], ["Sc", "4i", 0, 0, 0.3462], ["Sc", "4j", 0.5, 0, 0.1749], ["Zr", "2d", 0.5, 0, 0.5], ["Au", "4h", 0, 0.2815, 0.5], ["Au", "8l", 0, 0.2306, 0.1698]], "relaxed_in": "r²SCAN", "starting_structure": "a calculated one from the Alexandria database"}, "values": {"mean_charges_e": {"Sc": 1.64, "Zr": 1.38, "Au": -1.6}, "charges_of_unlike_sites_e": {"Sc1": 1.67, "Sc2": 1.61, "Sc3": 1.67}, "mean_basin_volumes_Å3": {"Sc": 10.9, "Zr": 16.5, "Au": 27.0}}, "ground_state": {"method": "r²SCAN", "program": "our DFT code", "energy_above_hull_meV_per_atom": 25, "magnetic_order": "antiferromagnetic", "kind_of_order_is_decided_in_this_method": false}, "notes_on_the_results": {"notes": ["The remaining notes are on the crystal's structure and ground state.", "The magnetic order is undecided, since the lowest states are too close to rank with confidence."]}, "run_times": {"this_property": ["Our DFT code, r²SCAN single point with Bader charges (24 atoms, 240 k-points, spin-polarised): 84 s on 16 vCPUs (AMD EPYC)."]}}